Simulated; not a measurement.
{"formula": "Cu2BeSnS4", "space_group": "I-42m", "property": "doping limits", "method": {"name": "r²SCAN supercells of the charged native defects, at one k-point, corrected for their size, and set against HSE06's band edges", "program": "VASP 6.6.1, with our DFT code for the band edges and the permittivity, and pydefect 0.10.1 for the correction", "known_error": "Where two crystals' limits differed by 0.75 eV or more, the one with the lower value had reached the higher measured carrier density in 26 of 26 p-type pairs, mostly against three oxides, and 36 of 47 n-type ones, and in wide gaps the limits can be too hopeful by 0.7 eV or more."}, "notes": ["The limits are from vacancies of Cu, Be, Sn and S; interstitial Cu, Be, Sn and S; the antisites S on Cu, S on Be, S on Sn, Cu on S, Be on S, Be on Cu, Sn on Cu, Sn on Be, Cu on Be, Cu on Sn, Be on Sn and Sn on S. Net charges are in brackets, with any spin. With its electrons paired, each is taken at its usual charges, or, if it has none, at growing charges of both signs, up to one that is too great for it, and beyond 4 only as far as its ions' full charges lead. Unpaired electrons are tried where one of those states has a level for them. A listed state needn't be the defect's stable one anywhere in the gap, and at a high charge may include carriers that the host traps beside it. The supercell has 48 atoms, and its images lie 9.9 Å apart. There, at one mean-value k-point, away from Γ, VASP relaxed 67 defect structures with PBEsol, and then, with r²SCAN, each defect's best at each charge that it held. A relaxation stops, often at its first step in the second functional, once it is predicted to gain under 4 meV more in the first or 8 meV in the second, and that gain is counted. One that runs out of steps may have up to 50 meV left. The size correction (after Kumagai and Oba) uses a static permittivity of 9.6 to 10.8 by axis, from our DFT code's perturbation theory with r²SCAN. That functional gives this crystal a direct gap of only 0.34 eV, so the permittivity is a rough one, from a coarse k-mesh that avoids the points of high symmetry.", "A limit is the Fermi level at which the first of these native defects costs nothing, and says nothing of whether a dopant dissolves or is shallow.", "The remaining notes are on the crystal's structure and ground state.", "r²SCAN puts Cu's and Ag's filled d levels too high, so such a compound's gap is typically 0.6 to 1.1 eV too narrow, and can close."], "caution": "Some of these results are doubtful; see the notes after them.", "values": {"host_band_gap_eV": 1.16, "p_type_limit_above_valence_band_eV": -0.01, "n_type_limit_below_conduction_band_eV": 0.4, "growth_for_these_limits": "the best for each doping"}, "structure": {"cell": {"a": 5.23, "c": 10.712}, "sites": [["Cu", "4d", 0, 0.5, 0.25], ["Be", "2a", 0, 0, 0], ["Sn", "2b", 0, 0, 0.5], ["S", "8i", 0.2243, 0.2243, 0.1255]], "relaxed_in": "r²SCAN", "starting_structure": "a calculated one, made by putting other elements into a structure from the Materials Project or the Crystallography Open Database and relaxing it with the learned potential PET-OMat"}, "ground_state": {"method": "r²SCAN", "program": "our DFT code", "energy_above_hull_meV_per_atom": 26, "magnetic_order": "none"}, "notes_on_the_results": {"notes": ["Aligned by the mean electrostatic potential, HSE06's valence-band top lies 0.69 eV below r²SCAN's, and its conduction-band bottom 0.10 eV above r²SCAN's, whose gap is 0.36 eV with the supercell's settings. These values leave out spin–orbit coupling, which hardly changes the ground state's gap. The chemical potentials are bounded by the crystal's competing phases, calculated in our DFT code with r²SCAN at 0 K. Any lower form of its own formula is ignored. These energies put the crystal 26 meV per atom above its competing phases of other formulas, which is within the functional's error, so it is taken as level with them, which narrows the chemical potentials' range or fixes them.", "p-type limit: −0.01 eV, counted from the valence-band top into the gap, and so inside the band. Only with the Fermi level there would Be on Cu (+) cost nothing. By HSE06's edges that is too near the edge to tell whether p-type doping is hindered. This is with chemical potentials, counted from the elements at 0 K, of 0.00 eV for Cu, −1.61 eV for Be, −0.14 eV for Sn and −0.84 eV for S, in equilibrium with elemental Cu, solid BeS from the Materials Project, solid SnS from the Materials Project and solid Cu₃SnS₄ from Alexandria. The limit depends on how stable solid Cu₃SnS₄ really is, for which only a predicted structure was used.", "In that growth, with the Fermi level at the valence-band top, the formation energies, in the order in which the donors would pin it, are 0.01 eV for Be on Cu (+), 0.27 eV for Sn on Be (2+), 1.39 eV for Sn on Cu (3+), 0.79 eV for interstitial Cu (+), 1.78 eV for Sn on Cu (2+, spin 1/2), 0.96 eV for Sn on Be (+, spin 1/2), 1.96 eV for interstitial Be (2+), 2.65 eV for interstitial Sn (2+), 3.48 eV for S on Be (2+), 2.33 eV for Sn on Cu (+), 3.13 eV for S on Be (+, spin 1/2), 3.28 eV for interstitial Sn (+, spin 1/2) and 3.56 eV for S on Cu (+). Where a defect costs more at a greater charge, by these energies it never takes that charge with the Fermi level in the gap. Be on Cu (+) has 4 S at 2.16 Å, where Cu had 4 S at 2.29 Å.", "n-type limit: 0.40 eV, counted from the conduction-band bottom into the gap. With the Fermi level there, Cu on Be (−) costs nothing. This is in the same growth. The limit depends on how stable solid Cu₃SnS₄ really is, for which only a predicted structure was used.", "In that growth, with the Fermi level at the conduction-band bottom, the formation energies, in the order in which the acceptors would pin it, are −0.40 eV for Cu on Be (−), 0.24 eV for the Cu vacancy (−), 0.47 eV for the Be vacancy (2−), 0.52 eV for Be on Sn (2−), 0.77 eV for Cu on Sn (2−, spin 1/2), 1.33 eV for Cu on Sn (3−), 0.60 eV for Be on Sn (−, spin 1/2), 0.62 eV for the Be vacancy (−, spin 1/2), 1.99 eV for Cu on S (3−), 1.58 eV for Cu on S (2−, spin 1/2), 1.75 eV for the S vacancy (2−), 3.87 eV for the Sn vacancy (4−), 3.04 eV for the Sn vacancy (3−, spin 1/2), 4.49 eV for S on Be (4−), 5.02 eV for Be on S (4−), 1.30 eV for Cu on S (−), 1.45 eV for the S vacancy (−, spin 1/2), 2.96 eV for Be on S (2−), 3.27 eV for S on Be (2−), 4.17 eV for interstitial S (2−), 3.20 eV for S on Be (−, spin 1/2) and 3.66 eV for interstitial S (−, spin 1/2). Where a defect costs more at a greater charge, by these energies it never takes that charge with the Fermi level in the gap. For a lower form of Be on S (2−) and a lower form of Be on S (4−) there is only a rough estimate from PBEsol, by which each would pin the Fermi level later. Cu on Be (−) has 4 S at 2.27 Å, where Be had 4 S at 2.13 Å.", "The S vacancy (2+), the S vacancy (+), interstitial Sn (4+), interstitial Sn (3+), S on Cu (3+), S on Cu (2+), S on Be (4+), S on Be (3+), S on Sn (2+), S on Sn (+), Cu on S (+), Be on S (2+) and Be on S (+) are left out, since each doesn't hold that charge here, and takes electrons from the valence band or from distant atoms. Sn on S (2−) and Sn on S (−) are left out, since each doesn't hold that charge here, and gives electrons to the conduction band or to distant atoms. Whether a defect holds a charge was tested only in PBEsol or r²SCAN, so a state that is left out might be held with the Fermi level between r²SCAN's band edge and HSE06's. The p-type limit lies beyond r²SCAN's own band edge, so such a state could pin the Fermi level sooner. A hole or an electron in a wide orbital that is made of a band's own states is taken to move with that band's edge from r²SCAN to HSE06. The formation energies above include that change, which is 0.10 eV for the S vacancy (−, spin 1/2), 0.21 eV for interstitial S (2−) and 0.10 eV for interstitial S (−, spin 1/2)."]}, "run_times": {"this_property": ["Our DFT code, HSE06 single point with band energies (8 atoms, 5×5×5 k-mesh, bands at 1 k-point): 39 s on 16 vCPUs (AMD EPYC).", "Our DFT code, r²SCAN single point with band energies (8 atoms, 147 k-points, bands at 4 k-points): 9 s on 4 vCPUs (AMD EPYC).", "Our DFT code, r²SCAN DFPT permittivity and Born charges with their ground state (8 atoms, 75 k-points): 4.8 min on 4 vCPUs (AMD EPYC).", "Our DFT code, r²SCAN DFPT Γ-point phonons with their ground state (8 atoms, 75 k-points): 15 min on 4 vCPUs (AMD EPYC).", "pydefect, finite-size charge corrections, 102 runs: 2 to 3 s each on 4 vCPUs, summing to 3.7 min.", "Its runs, timed or not, include those on the perfect crystal, and any on an element, but not those behind its hull of competing phases."]}}